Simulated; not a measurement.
{"formula": "Fr2AgAsI6", "space_group": "Fm-3m", "property": "refractive index and optical absorption", "method": {"name": "r²SCAN+rVV10 by independent particles, moved to HSE06's gap, without excitons, local fields, phonons or spin–orbit coupling", "program": "dft", "known_error": "In our tests on 54 crystals with direct gaps over 1.2 eV, it missed the refractive index measured below the gap by 3% on average, while Abbe numbers were about a quarter too high, and absorption near the edge was often only half the measured."}, "notes": ["The onsets share the error of HSE06's gap. In our tests on 80 compounds of Cu or Ag, HSE06 missed the measured gap by 0.35 eV on average, and was usually too narrow.", "Coordinates of k are in the reciprocal axes of the conventional cell.", "The remaining notes are on the crystal's structure and ground state.", "Nearly all the compounds of Fr from which the hull is built are copies of like elements' compounds, so a missing competing phase is likelier than usual.", "r²SCAN+rVV10 puts Cu's and Ag's filled d levels too high, so such a compound's gap is typically 1 to 2 eV too narrow, and can close."], "caution": "Some of these results are doubtful; see the notes after them.", "values": {"refractive_index_at_long_wavelengths": 2.81, "electronic_permittivity": 7.91, "refractive_index_at_589_nm": 4.04, "abbe_number": null, "onset_of_direct_absorption_at_1_per_μm_eV": 1.76, "onset_above_band_gap_eV": 0.97, "onset_of_direct_absorption_at_10_per_μm_eV": 1.96, "direct_absorption_at_589_nm_per_μm": 19, "efficiency_of_an_ideal_solar_cell_0.5_μm_thick_by_direct_absorption_percent": 9.1}, "structure": {"cell": {"a": 11.673}, "sites": [["Fr", "8c", 0.25, 0.25, 0.25], ["Ag", "4a", 0, 0, 0], ["As", "4b", 0.5, 0.5, 0.5], ["I", "24e", 0.2538, 0, 0]], "relaxed_in": "r²SCAN+rVV10", "starting_structure": "a guess, made by putting other elements into a known structure and scaling its cell"}, "ground_state": {"method": "r²SCAN+rVV10", "program": "dft", "energy_above_hull_meV_per_atom": 17, "magnetic_order": "none"}, "notes_on_the_results": {"notes": ["Every transition is moved up by 0.45 eV, which makes the least direct gap 1.76 eV, as in HSE06. The band gap in HSE06 is 0.79 eV, and without phonons nothing is absorbed between the two.", "The transition across r²SCAN+rVV10's least direct gap, at a point near k = (0.49, 0.46, 0.46), is allowed: its Kane energy 2|p|²/m is 1.32 eV, as a mean over polarisations. That is summed over the 2 transitions within about 0.03 eV of the lowest. Another strong transition lies only 0.06 eV higher, and isn't counted.", "Up to 9 eV, the mean ε₂, smoothed by 0.1 eV, has peaks of 15 at 2.8 eV and 6.8 at 7.4 eV.", "Light of 589 nm lies above the direct gap, so the index there is the real part of a complex one, which we haven't tested and which can change fast with the wavelength. The index doesn't rise from 656 nm to 486, where it is 3.85 and 3.11, so it has no Abbe number.", "Sunlight (AM1.5G) offers 55.1 mA/cm² above the band gap of 0.79 eV, of which a film 500 nm thick on a mirror, with no reflection at its front, absorbs 20.5 by direct transitions. With only the radiative loss of a perfect absorber with that gap, a film's efficiency would be 9.1%. With so indirect a gap a real film also absorbs with a phonon's help, as silicon does, and could be far more efficient.", "Spin–orbit coupling, which is left out, narrows the least direct gap by 0.32 eV, and may move the onsets by as much. A solar cell's efficiency could be far from this one."]}, "run_times": {"this_property": ["HSE06 single point with band energies (10 atoms, 3×3×3 k-mesh, bands at 4 k-points): 14 s on 32 vCPUs (Intel Xeon).", "HSE06 single point (10 atoms, 3×3×3 k-mesh): 26 s on 16 vCPUs (Intel Xeon).", "r²SCAN+rVV10 single point with independent-particle optics, 2 runs (10 atoms, 5×5×5 k-mesh): 48 s (1 k-point for the optics, 19 empty bands) and 8.3 min (67 empty bands, k·p interpolation between the k-points) on 4 vCPUs (Intel Xeon).", "Together these used 51 vCPU-minutes."]}}